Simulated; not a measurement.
{"formula": "La2ScRh4Si3", "space_group": "P-4m2", "property": "electric field gradients and quadrupole couplings", "method": {"name": "r²SCAN", "program": "dft", "known_error": "In our tests on 74 crystals, 83 quadrupole couplings of various elements lay typically 10% from the measured ones, and within 25% four times in five, though small ones can be far off."}, "notes": ["The gradients are for atoms at rest. Vzz is the tensor's principal value of largest size. A coupling is the size of eQVzz/h, for the isotope's tabulated quadrupole moment Q (Stone, IAEA, INDC(NDS)-0833, 2021). A site's number counts its element's sites in the structure's order."], "caution": "Some of these results are doubtful; see the notes after them.", "values": {"sites": {"La": {"Vzz_1e21_V_per_m2": 7.13, "asymmetry": 0.98, "isotope": "139La", "quadrupole_coupling_size_MHz": 35.5, "highest_NQR_line_MHz": 6.83}, "Sc": {"Vzz_1e21_V_per_m2": 3.31, "asymmetry": 0.0, "Vzz_axis": "along c", "isotope": "45Sc", "quadrupole_coupling_size_MHz": 17.6, "highest_NQR_line_MHz": 3.77}, "Rh1": {"Vzz_1e21_V_per_m2": 2.1, "asymmetry": 0.0}, "Rh2": {"Vzz_1e21_V_per_m2": 0.48, "asymmetry": 0.0}, "Rh3": {"Vzz_1e21_V_per_m2": 18.5, "asymmetry": 0.14}, "Si1": {"Vzz_1e21_V_per_m2": 0.49, "asymmetry": 0.0}, "Si2": {"Vzz_1e21_V_per_m2": -1.59, "asymmetry": 0.16}}}, "structure": {"cell": {"a": 4.151, "c": 10.634}, "sites": [["La", "2g", 0, 0.5, 0.2582], ["Sc", "1a", 0, 0, 0], ["Rh", "1c", 0.5, 0.5, 0.5], ["Rh", "1d", 0, 0, 0.5], ["Rh", "2g", 0, 0.5, 0.8517], ["Si", "1b", 0.5, 0.5, 0], ["Si", "2g", 0, 0.5, 0.6181]], "relaxed_in": "r²SCAN", "starting_structure": "a calculated one from the Alexandria database"}, "ground_state": {"method": "r²SCAN", "program": "dft", "energy_above_hull_meV_per_atom": 17, "magnetic_order": "none"}, "notes_on_the_results": {"notes": ["At La, Rh1, Rh2, Rh3, Si1 and Si2, a coarser mesh of k-points may change the gradient by up to a quarter, or by 0.04 × 10²¹ V/m² where it is small.", "Where the asymmetry is near 1, Vzz's sign and axis say little."]}, "run_times": {"this_property": ["r²SCAN single point with electric field gradients (10 atoms, 2,250 k-points): 27 s on 16 vCPUs (AMD EPYC).", "r²SCAN single point with electric field gradients (10 atoms, 968 k-points): 43 s on 4 vCPUs (AMD EPYC).", "Together these used 10 vCPU-minutes."]}}